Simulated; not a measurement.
{"formula": "CaNbF6", "space_group": "C2", "property": "refractive index and optical absorption", "method": {"name": "r²SCAN by independent particles, moved to HSE06's gap, without excitons, local fields, phonons or spin–orbit coupling", "program": "dft", "known_error": "We have no test on magnets, and in our tests on 54 other crystals with direct gaps over 1.2 eV, it missed the refractive index measured below the gap by 3% on average."}, "notes": ["The onsets share the error of HSE06's gap. In our one test on a magnet of a 4d or 5d metal HSE06's gap was about 2 eV wider than the measured one, and in 44 magnetic insulators of 3d metals it missed by 0.7 eV on average.", "The remaining notes are on the crystal's structure and ground state.", "r²SCAN can choose the wrong magnetic order, or give one to a crystal that really has none."], "caution": "Some of these results are doubtful; see the notes after them.", "values": {"refractive_index_at_long_wavelengths": 1.49, "electronic_permittivity": 2.23, "refractive_index_at_589_nm": 1.52, "refractive_index_at_589_nm_by_polarisation": {"along b": 1.51, "along a": 1.52, "along c": 1.53}, "birefringence_at_long_wavelengths": 0.019, "birefringence_at_589_nm": 0.021, "abbe_number": null, "onset_of_direct_absorption_at_1_per_μm_eV": 2.39, "onset_above_band_gap_eV": 0.05, "onset_of_direct_absorption_at_10_per_μm_eV": 8.06, "direct_absorption_at_589_nm_per_μm": 0, "efficiency_of_an_ideal_solar_cell_0.5_μm_thick_by_direct_absorption_percent": 4.3}, "structure": {"cell": {"a": 5.066, "b": 9.508, "c": 5.163, "beta": 90.76}, "sites": [["Ca", "2a", 0, 0, 0], ["Nb", "2b", 0, 0.3267, 0.5], ["F", "4c", 0.1264, 0.175, 0.7331], ["F", "4c", 0.1495, 0.477, 0.7285], ["F", "4c", 0.195, 0.8426, 0.734]], "relaxed_in": "r²SCAN", "starting_structure": "a calculated one from the Alexandria database"}, "ground_state": {"method": "r²SCAN", "program": "dft", "energy_above_hull_meV_per_atom": 35, "magnetic_order": "ferromagnetic", "kind_of_order_is_decided_in_this_method": false}, "notes_on_the_results": {"notes": ["Every transition is moved up by 1.55 eV, which makes the least direct gap 2.38 eV, as in HSE06. The band gap in HSE06 is 2.34 eV, and without phonons nothing is absorbed between the two.", "The transition across r²SCAN's least direct gap, at Γ, is forbidden or nearly so: its Kane energy 2|p|²/m is under 0.01 eV. No transition at that point up to 3.0 eV higher has a mean Kane energy of 1 eV.", "The polarisations' onsets lie close together: their spread, from where one reaches 1 per μm to where all do, is 0.03 eV.", "Up to 9 eV, the mean ε₂, smoothed by 0.1 eV, has peaks of 0.20 at 6.8 eV and 3.0 at 8.8 eV.", "The mean index doesn't rise from 656 nm to 486, where it is 1.51 and 1.39, so it has no Abbe number.", "Sunlight (AM1.5G) offers 8.4 mA/cm² above the band gap of 2.34 eV, of which a film 500 nm thick on a mirror, with no reflection at its front, absorbs 2.3. With only the radiative loss of a perfect absorber with that gap, a film's efficiency would be 4.3%. That is as uncertain as the absorption near the edge.", "The shift exceeds the gap that it corrects, so the strength of the absorption near the edge is uncertain. Where that absorption is strong, the index is uncertain too, even at long wavelengths. In a magnet one shift for all transitions is crude, and those within an ion's own shell, which colour many such crystals, are missing.", "The remaining notes are on the crystal's structure and ground state.", "The crystal's relaxation began in space group P312 with 8 atoms in the primitive cell, and didn't keep that symmetry.", "Another structure of this formula, one built by analogy with a form of CaVF₆, in space group R-3, lies 6 meV per atom below the crystal.", "The magnetic order is undecided, since the lowest states are too close to rank with confidence.", "The gap depends on the order: in r²SCAN and on the same k-points, another state, with opposed spins and no net moment, has a gap that is 0.08 eV wider.", "Without a U, the gap in r²SCAN of a compound with moments on an open d shell can be several times too narrow."]}, "run_times": {"this_property": ["HSE06 single point with band energies (8 atoms, 4×4×4 k-mesh, bands at 2 k-points, spin-polarised): 32 s on 16 vCPUs (AMD EPYC).", "r²SCAN single point with independent-particle optics (8 atoms, 320 k-points, 80-point k-mesh for the optics, 70 bands, k·p interpolation between the k-points, spin-polarised): 27 s on 16 vCPUs (AMD EPYC).", "r²SCAN single point with independent-particle optics (8 atoms, 320 k-points, 1 k-point for the optics, 22 empty bands, spin-polarised): 33 s on 16 vCPUs (AMD EPYC).", "Together these used 25 vCPU-minutes."]}}